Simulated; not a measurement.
{"formula": "MgCN2", "space_group": "Pnma", "property": "refractive index and optical absorption", "method": {"name": "r²SCAN by independent particles, moved to HSE06's gap, without excitons, local fields, phonons or spin–orbit coupling", "program": "dft", "known_error": "In our tests on 54 crystals with direct gaps over 1.2 eV, it missed the refractive index measured below the gap by 3% on average, while Abbe numbers were about a quarter too high, and absorption near the edge was often only half the measured."}, "notes": ["Local fields, which are strong in a molecule or a molecular ion, would lower the index most along its bonds, and can halve the birefringence.", "Coordinates of k are in the reciprocal axes of the conventional cell.", "The remaining notes are on the crystal's structure and ground state.", "The gap in r²SCAN is typically 20 to 30% too narrow, by our tests."], "structure": {"cell": {"a": 10.818, "b": 3.261, "c": 4.791}, "sites": [["Mg", "4c", 0.1282, 0.25, 0.0737], ["C", "4c", 0.3789, 0.25, 0.0761], ["N", "4c", 0.3166, 0.25, 0.8619], ["N", "4c", 0.4349, 0.25, 0.2973]], "relaxed_in": "r²SCAN", "starting_structure": "a guess, made by putting other elements into another crystal's structure, and relaxing or resizing it with learned potentials"}, "values": {"refractive_index_at_long_wavelengths": 1.89, "electronic_permittivity": 3.59, "refractive_index_at_589_nm": 1.93, "refractive_index_at_589_nm_by_polarisation": {"along a": 1.88, "along b": 1.65, "along c": 2.21}, "birefringence_at_long_wavelengths": 0.526, "birefringence_at_589_nm": 0.565, "abbe_number": 39, "onset_of_direct_absorption_at_1_per_μm_eV": 6.17, "onset_above_band_gap_eV": 0.44, "onset_of_direct_absorption_at_10_per_μm_eV": 6.83, "direct_absorption_at_589_nm_per_μm": 0, "efficiency_of_an_ideal_solar_cell_0.5_μm_thick_by_direct_absorption_percent": 0.0}, "ground_state": {"method": "r²SCAN", "program": "dft", "energy_above_hull_meV_per_atom": 30, "magnetic_order": "none"}, "notes_on_the_results": {"notes": ["Every transition is moved up by 0.82 eV, which makes the least direct gap 5.73 eV, as in HSE06. That is also its band gap.", "The transition across r²SCAN's least direct gap, at a point near k = (0, 0, 0.48), is weak: its Kane energy 2|p|²/m is 0.03 eV, as a mean over polarisations (0.00 along a, 0.09 along b and 0.00 along c). Several states lie at each end, and the Kane energy is summed over those at one end. The first transition at that point whose mean Kane energy is 1 eV or more lies 1.12 eV higher.", "Direct absorption that is under 1 per μm, but can still matter in a thick piece, begins at the least direct gap of 5.73 eV.", "Some polarisation reaches 1 per μm at 6.14 eV, and at 6.31 eV all of them do, a spread of 0.17 eV. By axis, it is first reached at 6.17 eV along a, 6.31 eV along b and 6.14 eV along c. In between, the strongest absorption falls back to 2.0 per μm, at 6.31 eV.", "Up to 13 eV, the mean ε₂, smoothed, has a peak of 11 at 8.1 eV.", "The onsets share the error of HSE06's gap. In our tests on crystals other than halides to which it gave 4 to 6 eV, HSE06 missed 14 measured band gaps by 0.4 eV on average, nearly always too narrow, and 28 edges of absorption by as much, either way.", "The remaining notes are on the crystal's structure and ground state.", "The crystal lies 30 meV per atom above another structure of this formula, one from the Materials Project in space group R-3m."]}, "run_times": {"this_property": ["HSE06 single point with band energies (16 atoms, 32 k-points, bands at 5 k-points): 11 s on 16 vCPUs (AMD EPYC).", "r²SCAN single point with independent-particle optics, 2 runs (16 atoms, 100 k-points): 7 s (1 k-point for the optics, 28 empty bands) and 99 s (41 empty bands) on 4 vCPUs (AMD EPYC).", "Together these used 10 vCPU-minutes."]}}